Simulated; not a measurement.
{"material": "amorphous Y₀.₇P₀.₃O₁.₁N₀.₄₇ on Si", "family": "amorphous insulators on silicon, germanium and other cubic channels", "design": {"channel": "Si", "host": "Y", "guest": "P", "share": 0.3, "nitrogen": 0.3}, "what": "one cell of amorphous Y₀.₇P₀.₃O₁.₁N₀.₄₇", "formula": "Y28N18O45P12", "method": "Quenched from the melt with the learned potential PET-MAD, which also gave the vibrations, and relaxed with its cell in r²SCAN (our DFT code). The gap with vibrations is from one snapshot, so its difference from the gap at rest is noisy. A gap is at Γ. It passes over one filled level for every 20 anions, and up to as many empty ones that are spread over fewer than ten atoms. The optical permittivity is from r²SCAN in VASP.", "check_against_measurements": {"summary": "This method failed its check, against internal photoemission from one group on 12 channels and photoemission from seven groups on silicon. Between channels, a change in the insulator's conduction edge over the channel's valence edge was 0.68 eV off (root mean square), where 0.5 was allowed and predicting no change gives 0.70. A change of insulator was 0.69 eV off for electrons, against 0.64, and 0.87 for holes, against 0.92. Without silica, both were about twice as far off as predicting no change. Against internal photoemission, the conduction edges of insulators other than silica lay 0.5 eV too low on silicon, on average, and 0.5 eV too high on germanium. Barriers for holes were 0.7 eV too high on average, and Al₂O₃'s and HfO₂'s on silicon 0.9 to 2.3 eV too high. Nine of the alloy channels weren't compared, SiGe among them. The channel's gap, which the barrier for electrons subtracts, is unchecked, as are the density, the permittivity and the bonds.", "properties": {}}, "caveats": ["By our own rule, a cell is partly crystallised if its cations' strongest Bragg peak is over half a perfect crystal's. Glassy ones have 0.15 to 0.4 of it, and some lie between.", "The hybrid's gaps of these glasses can miss those of real films by about 2 eV either way. Silica's is 9.9 eV against a measured 8.9 (Afanas'ev and Stesmans, 2000)."], "quench_ps": 13.8, "partly_crystallised": false, "density_g_cm3": 4.306, "optical_permittivity_zz": 3.712, "gap_ev": {"r2scan": 3.413, "hse06": 4.269, "dielectric_dependent_pbe0": 5.163, "dielectric_dependent_pbe0_with_vibrations": 5.453}, "cations": {"P": {"anions_around": 4.0, "median_bond_angstrom": 1.585}, "Y": {"anions_around": 6.536, "median_bond_angstrom": 2.347}}, "largest_force_left_ev_angstrom": 0.051, "structure_from_learned_potential": {"lattice_angstrom": [[11.462, 0.0, 0.0], [0.0, 11.462, 0.0], [0.0, 0.0, 11.462]], "sites_fractional": [["P", 0.0367, 0.9401, 0.5139], ["O", 0.0449, 0.445, 0.1378], ["Y", 0.9186, 0.3194, 0.0866], ["Y", 0.2747, 0.8807, 0.9243], ["Y", 0.1547, 0.5674, 0.0367], ["Y", 0.2403, 0.1956, 0.4005], ["O", 0.623, 0.5612, 0.9245], ["N", 0.0652, 0.5662, 0.5397], ["N", 0.3954, 0.33, 0.2731], ["N", 0.9488, 0.9754, 0.6183], ["O", 0.2281, 0.1181, 0.2174], ["N", 0.7355, 0.0045, 0.1642], ["Y", 0.3245, 0.8865, 0.4877], ["O", 0.1754, 0.2487, 0.7992], ["P", 0.0655, 0.3196, 0.8375], ["O", 0.9246, 0.3661, 0.4937], ["N", 0.3777, 0.9414, 0.7152], ["Y", 0.4559, 0.6365, 0.0106], ["O", 0.3727, 0.0703, 0.4684], ["Y", 0.1761, 0.4062, 0.5759], ["P", 0.0011, 0.6882, 0.53], ["P", 0.9126, 0.7553, 0.9972], ["Y", 0.3097, 0.7088, 0.2453], ["O", 0.8156, 0.2734, 0.2443], ["O", 0.1181, 0.9861, 0.8302], ["O", 0.0226, 0.6933, 0.953], ["Y", 0.0447, 0.4967, 0.3223], ["O", 0.1204, 0.4325, 0.8891], ["O", 0.7057, 0.7068, 0.3345], ["Y", 0.961, 0.1932, 0.5831], ["Y", 0.0303, 0.8267, 0.7545], ["P", 0.4, 0.4058, 0.1531], ["O", 0.806, 0.1674, 0.7006], ["Y", 0.3257, 0.6346, 0.7459], ["Y", 0.0462, 0.818, 0.2738], ["P", 0.4732, 0.8343, 0.7224], ["O", 0.1283, 0.6466, 0.2367], ["O", 0.8079, 0.5239, 0.8094], ["O", 0.6487, 0.0086, 0.9495], ["P", 0.1197, 0.0668, 0.1579], ["P", 0.6993, 0.0808, 0.0558], ["O", 0.3719, 0.324, 0.4909], ["Y", 0.6468, 0.8177, 0.9201], ["O", 0.383, 0.1987, 0.7364], ["N", 0.0828, 0.8023, 0.5326], ["Y", 0.9794, 0.0548, 0.9556], ["O", 0.6506, 0.936, 0.4396], ["O", 0.9209, 0.7912, 0.1243], ["O", 0.5603, 0.78, 0.0853], ["N", 0.7729, 0.1663, 0.4798], ["Y", 0.6069, 0.8701, 0.2465], ["Y", 0.7403, 0.9665, 0.5998], ["O", 0.4958, 0.0254, 0.2532], ["N", 0.3885, 0.3154, 0.0497], ["N", 0.796, 0.682, 0.9714], ["O", 0.1494, 0.2151, 0.5671], ["O", 0.3341, 0.45, 0.6846], ["Y", 0.496, 0.324, 0.6523], ["O", 0.7045, 0.3464, 0.6106], ["O", 0.5211, 0.4714, 0.1372], ["N", 0.5966, 0.1435, 0.6257], ["Y", 0.8829, 0.4912, 0.6389], ["P", 0.8045, 0.6288, 0.3793], ["N", 0.9233, 0.6977, 0.4071], ["N", 0.6078, 0.8873, 0.7289], ["O", 0.8977, 0.8677, 0.9155], ["O", 0.1624, 0.9966, 0.534], ["O", 0.3862, 0.0366, 0.9571], ["O", 0.3243, 0.5406, 0.9132], ["Y", 0.4102, 0.1238, 0.1182], ["N", 0.9898, 0.9774, 0.3865], ["P", 0.7177, 0.2086, 0.6055], ["P", 0.4494, 0.3758, 0.3923], ["O", 0.5284, 0.3392, 0.8366], ["Y", 0.6021, 0.3549, 0.0005], ["N", 0.9863, 0.2454, 0.9164], ["Y", 0.3272, 0.3534, 0.8648], ["O", 0.2265, 0.8496, 0.3278], ["N", 0.4544, 0.7627, 0.8481], ["O", 0.748, 0.568, 0.4908], ["Y", 0.8553, 0.0936, 0.292], ["O", 0.2927, 0.7357, 0.0605], ["O", 0.4675, 0.5073, 0.4108], ["Y", 0.5091, 0.0688, 0.8024], ["O", 0.8342, 0.5255, 0.2984], ["O", 0.5683, 0.3129, 0.4132], ["O", 0.3157, 0.5128, 0.1579], ["N", 0.4445, 0.7438, 0.6131], ["Y", 0.7626, 0.3611, 0.3965], ["O", 0.1932, 0.7522, 0.7941], ["N", 0.1303, 0.9581, 0.0801], ["P", 0.7581, 0.5544, 0.9285], ["O", 0.5992, 0.1745, 0.0765], ["O", 0.9149, 0.6951, 0.6392], ["Y", 0.5504, 0.1, 0.4199], ["O", 0.0102, 0.3568, 0.7145], ["O", 0.1654, 0.3736, 0.3897], ["N", 0.006, 0.1397, 0.1577], ["Y", 0.5539, 0.6723, 0.4718], ["O", 0.4569, 0.7724, 0.3553], ["O", 0.7831, 0.4494, 0.012], ["Y", 0.2347, 0.0864, 0.6991], ["O", 0.8003, 0.1538, 0.0038]]}, "structure_after_r2scan": {"lattice_angstrom": [[11.542, 0.051, 0.018], [0.051, 11.46, 0.441], [0.018, 0.441, 11.194]], "sites_fractional": [["P", 0.0577, 0.9494, 0.4858], ["O", 0.0327, 0.4385, 0.1427], ["Y", 0.9132, 0.3118, 0.083], ["Y", 0.2827, 0.8646, 0.9138], ["Y", 0.1574, 0.5565, 0.0405], ["Y", 0.2491, 0.2128, 0.4035], ["O", 0.6312, 0.5895, 0.9091], ["N", 0.0627, 0.5715, 0.5446], ["N", 0.424, 0.3256, 0.2989], ["N", 0.9601, 0.9896, 0.5768], ["O", 0.1994, 0.1263, 0.246], ["N", 0.7327, 0.0021, 0.1588], ["Y", 0.3534, 0.8989, 0.4522], ["O", 0.1803, 0.2466, 0.799], ["P", 0.0677, 0.3093, 0.8398], ["O", 0.9274, 0.3744, 0.4778], ["N", 0.3854, 0.9416, 0.7132], ["Y", 0.4594, 0.6265, 0.0098], ["O", 0.382, 0.0916, 0.4831], ["Y", 0.1809, 0.41, 0.5842], ["P", 0.0007, 0.6958, 0.5225], ["P", 0.9207, 0.7528, 0.9892], ["Y", 0.3176, 0.6793, 0.2567], ["O", 0.7784, 0.2741, 0.2373], ["O", 0.1241, 0.9808, 0.8284], ["O", 0.0325, 0.6946, 0.9468], ["Y", 0.035, 0.4943, 0.3251], ["O", 0.1177, 0.4195, 0.8936], ["O", 0.7011, 0.7178, 0.3412], ["Y", 0.9609, 0.2012, 0.5851], ["Y", 0.0376, 0.8331, 0.7436], ["P", 0.4031, 0.3877, 0.1614], ["O", 0.8047, 0.1379, 0.701], ["Y", 0.3291, 0.6352, 0.7407], ["Y", 0.0658, 0.8095, 0.2558], ["P", 0.4798, 0.8333, 0.7152], ["O", 0.1329, 0.6353, 0.2288], ["O", 0.8183, 0.5293, 0.8111], ["O", 0.6623, 0.0013, 0.9371], ["P", 0.0863, 0.0587, 0.2138], ["P", 0.6841, 0.0759, 0.0465], ["O", 0.3736, 0.335, 0.5112], ["Y", 0.653, 0.8045, 0.9189], ["O", 0.3897, 0.2015, 0.7493], ["N", 0.083, 0.8079, 0.5089], ["Y", 0.9948, 0.038, 0.9755], ["O", 0.6712, 0.9676, 0.4218], ["O", 0.9309, 0.7951, 0.1133], ["O", 0.5614, 0.7734, 0.087], ["N", 0.7702, 0.1798, 0.4796], ["Y", 0.6008, 0.8699, 0.2437], ["Y", 0.7499, 0.9665, 0.595], ["O", 0.4636, 0.0067, 0.2804], ["N", 0.3776, 0.2911, 0.0733], ["N", 0.8078, 0.6757, 0.9776], ["O", 0.1471, 0.216, 0.5672], ["O", 0.3376, 0.4554, 0.6896], ["Y", 0.5063, 0.3324, 0.6662], ["O", 0.723, 0.3401, 0.6284], ["O", 0.5203, 0.4545, 0.1271], ["N", 0.5925, 0.1536, 0.6243], ["Y", 0.8858, 0.4947, 0.6396], ["P", 0.8036, 0.6367, 0.377], ["N", 0.9244, 0.7003, 0.3952], ["N", 0.6127, 0.8834, 0.7217], ["O", 0.9025, 0.8658, 0.8983], ["O", 0.1809, 0.998, 0.5115], ["O", 0.3786, 0.018, 0.9574], ["O", 0.3223, 0.5346, 0.918], ["Y", 0.3679, 0.0901, 0.1239], ["N", 0.0249, 0.9931, 0.3442], ["P", 0.719, 0.205, 0.6111], ["P", 0.4366, 0.4063, 0.4091], ["O", 0.5264, 0.3527, 0.8527], ["Y", 0.6091, 0.3236, 0.0169], ["N", 0.9852, 0.2293, 0.9162], ["Y", 0.3275, 0.3483, 0.8759], ["O", 0.2434, 0.8301, 0.3218], ["N", 0.4548, 0.7554, 0.8445], ["O", 0.7538, 0.5696, 0.4956], ["Y", 0.8318, 0.0911, 0.2968], ["O", 0.2991, 0.7216, 0.0629], ["O", 0.3994, 0.536, 0.3967], ["Y", 0.511, 0.0592, 0.8067], ["O", 0.8231, 0.5406, 0.2904], ["O", 0.5645, 0.4151, 0.4547], ["O", 0.3162, 0.4912, 0.1653], ["N", 0.4539, 0.7494, 0.6044], ["Y", 0.758, 0.3709, 0.3929], ["O", 0.1965, 0.7519, 0.7795], ["N", 0.1239, 0.9678, 0.1187], ["P", 0.7602, 0.5576, 0.9278], ["O", 0.5618, 0.1348, 0.068], ["O", 0.9149, 0.7081, 0.6316], ["Y", 0.5486, 0.1186, 0.4131], ["O", 0.0121, 0.3545, 0.712], ["O", 0.1765, 0.3909, 0.3944], ["N", 0.9806, 0.1387, 0.1658], ["Y", 0.5494, 0.6488, 0.4736], ["O", 0.4673, 0.7641, 0.3505], ["O", 0.7685, 0.4458, 0.0143], ["Y", 0.2488, 0.0875, 0.6922], ["O", 0.7561, 0.1847, 0.0009]]}, "run_times": ["r²SCAN and HSE06 on the channel's crystal in our DFT code (8 atoms): 26 s on 16 vCPUs (Intel Xeon).", "melt, quench and vibrations of the glass with PET-MAD, 6 runs (103 atoms): 1,286 to 2,387 s each on 4 vCPUs (AMD EPYC, Intel Xeon).", "r²SCAN relaxation of the glass in our DFT code, 6 runs (103 atoms): 112 to 342 s each on 16 vCPUs (AMD EPYC, Intel Xeon).", "levels of the glass in our DFT code, once with HSE06 and twice with dielectric-dependent PBE0, 6 runs (103 atoms): 266 to 451 s each on 16 vCPUs (AMD EPYC, Intel Xeon).", "melt and quench of the insulator on the channel with PET-MAD, 10 runs (220 atoms): 502 to 1,107 s each on 16 vCPUs (AMD EPYC, Intel Xeon).", "r²SCAN relaxation of the stack in our DFT code, 10 runs (220 atoms): 99 to 355 s each on 16 vCPUs (AMD EPYC, Intel Xeon)."]}